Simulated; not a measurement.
{"material": "amorphous SiO₂/largely crystalline HfO₂ with an oxide layer of 50% Al and 50% Ti, at 3.6×10¹⁴ cations/cm²", "family": "thinner and thicker dipole layers between amorphous silica and largely crystalline hafnia", "design": {"dopant": "Al", "codopant": "Ti", "share": 50, "cations": 4}, "added_cations_1e14_per_cm2": {"Al": 1.81, "Ti": 1.81}, "method": "Learned potentials made this structure. NEP89 quenched the two films, and PET-MAD relaxed them, and then, with every mass set to 25 u, melted the middle of the stack at 5000 K, held it at 3200 K for 4.5 ps, cooled it to 1400 K in 9 ps and then to 100 K, and relaxed it. r²SCAN at 500 eV (PAW, Γ point, dipole correction) then relaxed it for up to 12 steps, towards 0.12 eV/Å. Atoms tagged 0 stayed where the potentials put them, and those tagged 2 moved as one body. The undoped stacks' and crystalline oxides' values were calculated beforehand in the DFT code, with the same PAW files. A threshold shift is the vacuum step of a blank, which is the same stack with a layer of HfO₂, less this stack's. The blank's layer has as many cations as this one. What HSE06 adds to the blank is taken from a blank with eight. No cell was tested for whether bonds still join the silica to the hafnia.", "check_against_measurements": "At this dose the method failed its check. With La, Al and Y, mean shifts from the blank were 0.165 V off, where predicting no shift gives 0.166, though the three came out in the measured order. From the stack with no layer, which wasn't the check's zero, they were 0.05 V off. The measured values were interpolated or scaled from other doses, and the other elements and quantities are unchecked at this one. Measured with Al alone, in other stacks: +40 mV for each 10¹⁴/cm² (Suarez-Segovia et al., IEEE Electron Device Letters), and +0.12 V for 0.56 nm of its oxide (Zheng et al., IEEE Transactions on Electron Devices, 2022). Measured with Ti alone, in other stacks: about +0.25 V for 1 nm of its oxide (Maeng et al., Applied Physics Letters 96, 082905, 2010).", "limits": "There is no silicon channel, gate metal or fixed charge, and the layer was put at the interface by hand. The potentials have no explicit long-range electrostatics. PET-MAD's energies favour large dipoles more than r²SCAN's do, so it probably exaggerates differences between layers. The slab's free faces can set its gap. The melt's height is fixed by an assumed volume for each oxide, which the added thickness mostly repeats.", "note": "This is one small glass. Its step scatters from glass to glass by 0.6 to 1.2 V, depending on the layer, so only the mean of many is a prediction. A state's shares are as the DFT code divides it among the atoms, and another division would give other shares.", "zero_of_the_shifts": "The blank only adds HfO₂ to HfO₂, which should shift nothing, yet its vacuum step lies 0.21 ± 0.05 V from that of the stack with no layer, for an unknown cause. So the zero of these shifts is unsure by about that much, and those from the blank were mostly more negative than the measured ones.", "threshold_shift_of_all_cells_V": {"mean": 0.027, "standard_error": 0.071, "cells": 127, "mean_from_the_stack_with_no_layer": 0.244}, "r2SCAN": {"vacuum_step_hafnia_less_silica_eV": -2.109, "slab_gap_eV": 3.058, "highest_filled_state_shares": {"O": 0.96, "Si": 0.02, "Hf": 0.02, "Al": 0.0, "Ti": 0.0}, "lowest_empty_state_shares": {"O": 0.22, "Si": 0.0, "Hf": 0.05, "Al": 0.0, "Ti": 0.73}, "threshold_shift_V": 0.215, "largest_force_left_eV_per_angstrom": 0.206, "dopants": {"Al": {"effective_coordination_number": 3.44, "oxygen_bond_angstrom": 1.735, "share_of_its_oxygens_on_Si": 0.57, "share_of_its_oxygens_on_Hf": 0.29}, "Ti": {"effective_coordination_number": 4.64, "oxygen_bond_angstrom": 1.892, "share_of_its_oxygens_on_Si": 0.2, "share_of_its_oxygens_on_Hf": 0.8}}, "Si_O_Si_bridges": 43, "oxygens_on_one_Si": 10, "O_O_bonds": 0}, "structure_from_the_learned_potentials": {"cell_angstrom": [10.5, 10.5, 28.0], "elements": "O O O Si O Si O Si O O O Si Si O Si O Si O O Si O O O Si Si O O O Si Si O Si O Si O Si O Si O Si O O Si O Si O O O O Si O O O O O O O O O O Si O Si O Si O O O O O Si O O O O O Hf O Hf Hf Hf Hf O O O O Hf O O Hf O O Hf O O Hf O O Hf O O O Hf O O O O Hf O Hf Hf O O O Hf O Hf O Hf O Hf O O Hf O O O O O O O O O O Hf Hf O Hf O Hf O O Hf O Al Ti O Ti Al O O O O O O", "tags": "00010110010111000001011011011100011010101001101101001010110000110101000111112111221121212222221222112111212122122211121211122221211211212212211211111111111", "positions_angstrom": [[5.747, 2.725, 7.799], [1.735, 3.892, 5.831], [0.318, 4.396, 7.977], [6.35, 2.94, 9.334], [6.294, 5.914, 7.66], [2.49, 5.026, 13.594], [1.663, 3.87, 10.328], [0.259, 4.372, 6.35], [9.318, 0.576, 5.569], [6.132, 4.884, 12.594], [5.131, 6.697, 5.564], [0.29, 8.843, 11.942], [0.741, 4.928, 9.425], [10.473, 2.562, 12.076], [8.843, 1.992, 6.229], [10.344, 5.91, 5.947], [7.461, 5.685, 8.762], [9.013, 8.357, 6.209], [1.593, 8.544, 7.933], [6.797, 8.192, 10.67], [6.5, 4.325, 5.608], [5.621, 8.919, 9.839], [0.585, 7.854, 16.841], [5.953, 2.95, 6.21], [1.589, 7.96, 9.435], [7.4, 8.018, 16.987], [3.918, 0.04, 8.796], [10.055, 4.879, 10.591], [3.426, 7.452, 15.122], [4.215, 8.954, 9.128], [9.634, 3.344, 5.739], [9.035, 6.769, 6.411], [1.346, 0.962, 8.602], [0.534, 3.938, 11.546], [4.351, 2.691, 12.874], [6.416, 5.857, 6.03], [0.414, 8.565, 10.35], [2.049, 9.017, 6.45], [6.95, 1.534, 9.913], [10.226, 0.905, 8.632], [7.242, 6.767, 9.969], [4.352, 7.884, 7.902], [3.193, 3.701, 6.559], [1.454, 6.359, 9.31], [4.955, 3.932, 12.042], [0.735, 9.336, 5.593], [3.023, 8.377, 10.073], [5.425, 3.018, 15.369], [9.304, 1.963, 7.798], [8.054, 0.605, 10.706], [8.743, 6.346, 7.984], [9.842, 10.011, 7.906], [9.83, 7.814, 12.776], [4.4, 3.028, 5.646], [7.396, 10.426, 16.909], [3.531, 5.275, 7.04], [5.272, 3.514, 10.472], [2.463, 8.768, 15.16], [7.236, 1.981, 5.894], [2.794, 10.474, 6.558], [9.833, 9.723, 6.305], [7.792, 6.409, 5.456], [9.786, 1.248, 12.77], [8.236, 1.162, 12.232], [3.943, 6.858, 6.666], [9.518, 0.909, 10.057], [7.516, 4.09, 9.078], [10.493, 10.406, 12.237], [2.828, 7.73, 5.853], [3.059, 2.506, 7.681], [2.815, 0.906, 7.911], [7.836, 9.479, 10.722], [2.257, 6.393, 14.507], [5.872, 0.176, 18.847], [1.617, 8.566, 12.83], [2.252, 5.419, 18.653], [0.512, 5.605, 22.114], [3.736, 5.179, 12.502], [5.979, 3.927, 17.028], [2.296, 9.172, 17.225], [2.263, 8.27, 21.009], [7.51, 5.606, 22.114], [2.29, 0.176, 18.686], [3.726, 7.444, 16.736], [7.512, 6.858, 20.53], [2.413, 1.259, 14.687], [9.261, 8.269, 21.012], [5.711, 2.69, 18.693], [7.509, 4.134, 20.726], [5.758, 3.018, 21.016], [0.51, 9.385, 20.726], [9.259, 4.458, 22.541], [7.512, 0.354, 22.12], [7.509, 1.608, 20.538], [9.298, 7.972, 18.799], [0.511, 0.353, 22.12], [5.765, 9.707, 22.542], [2.261, 4.456, 22.544], [2.276, 3.941, 17.172], [0.515, 5.083, 16.835], [7.514, 9.387, 20.723], [5.658, 8.001, 18.835], [7.544, 6.583, 18.388], [7.726, 2.678, 16.945], [5.756, 1.65, 22.492], [4.251, 10.028, 17.07], [2.259, 6.898, 22.482], [0.579, 1.311, 18.44], [5.761, 6.901, 22.484], [4.01, 5.606, 22.112], [9.301, 4.002, 17.272], [4.007, 4.133, 20.724], [9.259, 9.705, 22.544], [9.262, 1.648, 22.492], [0.528, 7.939, 14.395], [2.177, 2.765, 18.882], [9.149, 9.193, 17.018], [2.258, 1.646, 22.495], [0.528, 6.564, 18.402], [5.758, 4.46, 22.538], [4.039, 1.233, 18.414], [0.519, 2.545, 16.724], [9.974, 1.434, 14.349], [2.259, 3.016, 21.019], [0.51, 6.858, 20.529], [4.011, 6.858, 20.529], [2.263, 9.704, 22.539], [9.628, 9.072, 15.132], [9.263, 6.899, 22.486], [9.346, 0.217, 18.482], [2.273, 7.962, 18.866], [0.51, 1.606, 20.537], [4.756, 7.144, 14.331], [6.224, 7.759, 12.098], [9.259, 3.018, 21.018], [4.056, 6.384, 18.455], [4.008, 1.607, 20.537], [5.764, 8.27, 21.01], [5.867, 5.46, 18.63], [4.013, 0.353, 22.12], [4.015, 9.386, 20.726], [9.381, 2.741, 18.884], [7.599, 1.341, 18.408], [0.511, 4.133, 20.727], [5.483, 6.471, 12.913], [3.828, 2.41, 14.674], [2.719, 3.952, 14.799], [5.946, 9.366, 17.541], [0.821, 1.266, 15.402], [1.102, 4.781, 12.828], [7.645, 5.174, 16.784], [0.73, 0.01, 16.708], [4.085, 4.849, 17.026], [3.495, 2.259, 16.805], [9.282, 5.435, 18.696]]}, "structure_after_r2SCAN": {"cell_angstrom": [10.5, 10.5, 28.0], "elements": "O O O Si O Si O Si O O O Si Si O Si O Si O O Si O O O Si Si O O O Si Si O Si O Si O Si O Si O Si O O Si O Si O O O O Si O O O O O O O O O O Si O Si O Si O O O O O Si O O O O O Hf O Hf Hf Hf Hf O O O O Hf O O Hf O O Hf O O Hf O O Hf O O O Hf O O O O Hf O Hf Hf O O O Hf O Hf O Hf O Hf O O Hf O O O O O O O O O O Hf Hf O Hf O Hf O O Hf O Al Ti O Ti Al O O O O O O", "tags": "00010110010111000001011011011100011010101001101101001010110000110101000111112111221121212222221222112111212122122211121211122221211211212212211211111111111", "positions_angstrom": [[5.747, 2.725, 7.799], [1.735, 3.892, 5.831], [0.318, 4.396, 7.977], [6.388, 2.916, 9.295], [6.294, 5.914, 7.66], [2.727, 4.685, 13.52], [1.74, 3.766, 10.274], [0.259, 4.372, 6.35], [9.318, 0.576, 5.569], [6.343, 4.76, 12.424], [5.131, 6.697, 5.564], [0.395, 8.726, 11.944], [0.777, 4.848, 9.447], [10.661, 2.322, 12.025], [8.843, 1.992, 6.229], [10.344, 5.91, 5.947], [7.461, 5.685, 8.762], [9.013, 8.357, 6.209], [1.593, 8.544, 7.933], [6.888, 8.244, 10.632], [6.5, 4.325, 5.608], [5.572, 8.866, 9.951], [1.111, 7.548, 16.672], [5.953, 2.95, 6.21], [1.605, 7.903, 9.411], [7.935, 7.667, 16.847], [3.918, 0.04, 8.796], [10.14, 4.724, 10.667], [3.886, 7.096, 14.986], [4.213, 8.947, 9.139], [9.634, 3.344, 5.739], [9.035, 6.769, 6.411], [1.346, 0.962, 8.602], [0.664, 3.744, 11.538], [4.788, 2.46, 12.799], [6.416, 5.857, 6.03], [0.454, 8.515, 10.345], [2.049, 9.017, 6.45], [7.011, 1.539, 9.889], [10.226, 0.905, 8.632], [7.246, 6.78, 9.956], [4.352, 7.884, 7.902], [3.193, 3.701, 6.559], [1.458, 6.3, 9.331], [5.121, 3.794, 11.956], [0.735, 9.336, 5.593], [3.026, 8.333, 10.059], [5.902, 2.669, 15.246], [9.304, 1.963, 7.798], [8.114, 0.655, 10.711], [8.743, 6.346, 7.984], [9.842, 10.011, 7.906], [10.327, 7.398, 12.725], [4.4, 3.028, 5.646], [7.921, 10.086, 16.775], [3.531, 5.275, 7.04], [5.287, 3.462, 10.37], [3.04, 8.477, 14.99], [7.236, 1.981, 5.894], [2.794, 10.474, 6.558], [9.833, 9.723, 6.305], [7.792, 6.409, 5.456], [9.852, 1.103, 12.766], [8.283, 1.225, 12.246], [3.943, 6.858, 6.666], [9.577, 0.951, 10.073], [7.516, 4.09, 9.078], [10.172, 10.127, 12.221], [2.828, 7.73, 5.853], [3.059, 2.506, 7.681], [2.815, 0.906, 7.911], [7.877, 9.542, 10.596], [2.659, 6.139, 14.329], [6.407, -0.192, 18.714], [1.77, 8.86, 12.822], [2.779, 5.051, 18.514], [1.062, 5.222, 21.951], [3.806, 4.77, 12.32], [6.526, 3.565, 16.864], [2.82, 8.83, 17.075], [2.813, 7.886, 20.846], [8.061, 5.222, 21.951], [2.819, -0.199, 18.537], [4.139, 7.036, 16.595], [8.062, 6.475, 20.367], [2.797, 1.021, 14.465], [9.811, 7.886, 20.849], [6.244, 2.308, 18.52], [8.059, 3.751, 20.563], [6.308, 2.635, 20.853], [1.06, 9.001, 20.563], [9.81, 4.074, 22.378], [8.062, -0.03, 21.957], [8.059, 1.224, 20.375], [9.847, 7.598, 18.643], [1.061, -0.031, 21.957], [6.316, 9.323, 22.378], [2.811, 4.072, 22.381], [2.797, 3.592, 17.022], [1.052, 4.759, 16.684], [8.064, 9.003, 20.56], [6.185, 7.622, 18.67], [8.084, 6.205, 18.224], [8.263, 2.33, 16.798], [6.306, 1.267, 22.329], [4.788, 9.654, 16.932], [2.809, 6.515, 22.319], [1.124, 0.963, 18.275], [6.311, 6.518, 22.321], [4.56, 5.222, 21.949], [9.842, 3.656, 17.106], [4.558, 3.749, 20.561], [9.809, 9.321, 22.381], [9.813, 1.265, 22.329], [1.024, 7.766, 14.287], [2.729, 2.386, 18.728], [9.663, 8.857, 16.903], [2.808, 1.262, 22.332], [1.071, 6.216, 18.234], [6.308, 4.077, 22.375], [4.56, 0.87, 18.251], [1.026, 2.217, 16.581], [10.274, 1.223, 14.315], [2.809, 2.632, 20.856], [1.061, 6.474, 20.366], [4.561, 6.475, 20.366], [2.814, 9.32, 22.376], [10.056, 8.804, 15.012], [9.813, 6.516, 22.323], [9.89, -0.134, 18.338], [2.797, 7.6, 18.71], [1.061, 1.222, 20.374], [5.234, 6.756, 14.252], [6.633, 7.824, 12.164], [9.809, 2.634, 20.855], [4.587, 5.996, 18.308], [4.558, 1.223, 20.374], [6.314, 7.886, 20.847], [6.418, 5.086, 18.476], [4.563, -0.03, 21.956], [4.566, 9.002, 20.562], [9.92, 2.383, 18.724], [8.134, 0.992, 18.252], [1.061, 3.749, 20.564], [6.151, 6.386, 12.87], [4.269, 2.094, 14.538], [3.129, 3.669, 14.73], [6.483, 9.015, 17.411], [1.231, 0.968, 15.222], [1.265, 4.468, 12.89], [8.188, 4.834, 16.607], [1.271, -0.309, 16.526], [4.621, 4.464, 16.907], [3.966, 1.86, 16.634], [9.822, 5.07, 18.54]]}, "run_times": ["melt and quench of 2 cells with the learned potential PET-MAD, 64 runs (155 atoms): 1,878 to 4,129 s each on 4 vCPUs (AMD EPYC, Intel Xeon).", "r²SCAN relaxation, 128 runs (155 atoms): 105 to 705 s each on 16 vCPUs (AMD EPYC, Intel Xeon).", "HSE06 single point, 4 runs (155 atoms): 358 to 824 s each on 16 vCPUs (AMD EPYC, Intel Xeon)."]}